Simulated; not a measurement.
{"formula": "Sr2PtAu3", "space_group": "Pmm2", "property": "orbital make-up of the electronic states", "method": {"name": "r²SCAN, with Löwdin's projections of the states", "program": "our DFT code", "known_error": "In our tests on 61 crystals, our DFT code and VASP agreed within 0.05 eV on a centre and 1 point on a share nine times in ten, but another choice of orbitals often changes a share by 10 to 60% of itself, and typically moves a centre by 0.1 eV, or by 0.3 for an early metal's d and 0.7 for a metal's p."}, "notes": ["Our DFT code projects the states on free atoms' orbitals, made orthogonal by Löwdin's method, and our own script averages over energy, so counts and shares are approximate.", "A shell's centre is the mean energy of the middle 80% of its filled states, over all its element's atoms, and its marks are the means around their 10% and 90% points. Its count includes its share of the bonds, so a formally empty shell has one too.", "Energies are from the Fermi level, and states are counted down to −12 eV. A shell may have gaps between its marks, so its centre is a mean and needn't be a level. Weight in a distant band can pull a mark far out, and the centre too.", "Densities of states are of both spins, and are converged to about 5%, except beside narrow peaks and in dips. Those at the Fermi level are averaged over about 0.1 eV, so beside a steep edge they take in its tail.", "The empty d shell of Sr is projected on for the shares, and not for the counts.", "The d shell of Sr is wide enough to take in part of the neighbours' states, so its weight at the Fermi level can be too high.", "These states are calculated without spin–orbit coupling, which would split Au 5d and Pt 5d."], "caution": "Some of these results are doubtful; see the notes after them.", "structure": {"cell": {"a": 3.991, "b": 4.641, "c": 8.119}, "sites": [["Sr", "1a", 0, 0, 0], ["Sr", "1b", 0, 0.5, 0.4743], ["Pt", "1c", 0.5, 0, 0.3174], ["Au", "1c", 0.5, 0, 0.6447], ["Au", "1d", 0.5, 0.5, 0.1565], ["Au", "1d", 0.5, 0.5, 0.8209]], "relaxed_in": "r²SCAN", "starting_structure": "a calculated one from the Alexandria database"}, "values": {"filled_shells": {"Pt 5d": {"electrons_per_atom": 9.4, "centre_eV": -2.35, "lower_mark_eV": -4.8, "upper_mark_eV": -1.2}, "Au 5d": {"electrons_per_atom": 9.8, "centre_eV": -4.41, "lower_mark_eV": -5.6, "upper_mark_eV": -2.9}}, "states_at_the_fermi_level_per_eV_per_atom": 0.33, "mean_states_per_eV_per_atom_in_ranges_from_the_fermi_level": {"−1.5 to 0 eV": 0.37, "−0.3 to 0 eV": 0.3, "0 to 0.3 eV": 0.29, "0 to 1.5 eV": 0.44}, "shares_at_the_fermi_level_percent": {"Sr 4d": 30, "Pt 5d": 15, "Au 5d": 12, "the rest": 42}, "states_at_the_fermi_level_per_eV_per_atom_of_its_element": {"Sr 4d": 0.3, "Pt 5d": 0.31, "Au 5d": 0.08}}, "ground_state": {"method": "r²SCAN", "program": "our DFT code", "energy_above_hull_meV_per_atom": 63, "magnetic_order": "none"}, "notes_on_the_results": {"notes": ["Within 1.5 eV of the Fermi level the density of states, per eV and atom and averaged over about 0.1 eV, is highest (0.76) at −1.05 eV. It stays above half of that from −1.23 to −0.93 eV. Within 1.5 eV of the Fermi level it is lowest (0.21) at −1.45 eV.", "The rest of the states lies in shells that aren't named, such as most elements' outer s, or in no orbital, as between the atoms. At the Fermi level it is so large that the named shells are a poor description. Most metals' empty p shells aren't projected on, so their neighbours' counts and shares take in part of that weight."]}, "run_times": {"this_property": ["Our DFT code, r²SCAN single point with density of states, 2 runs (6 atoms, 360 k-points, 1,904-point k-mesh for the density of states): 23 to 53 s each on 16 vCPUs.", "Of these, the runs added for the analysis of the shells (methods run: r²SCAN) used 6.1 vCPU-minutes.", "Of these, the runs added for the analysis of the Fermi level (methods run: r²SCAN) used 14 vCPU-minutes.", "A calculation may also rest on runs that weren't added for it."]}}